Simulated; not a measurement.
{"material": "AuGa on InGaP₂(110)", "family": "metallic compounds on III–V and II–VI semiconductors", "design": {"semiconductor": "InGaP2", "face": "(110)", "contact": "AuGa"}, "name": "AuGa on InGaP₂(110)", "semiconductor": "InGaP2", "semiconductor_face": "(110)", "contact": "AuGa", "contact_structure": "relaxed from COD 9008926", "contact_space_group": "Pnma", "spin": "none, so any magnetic order is left out", "terminating_element": null, "segregated_element": null, "method": "Periodic cells of alternating semiconductor and contact, each with two interfaces and its own orientation of the contact, which takes the strain. The learned potential PET-MAD chose each cell's endings and arrangement. Our DFT code then relaxed all but the semiconductor's middle in r²SCAN (PAW, 480 eV). A barrier joins r²SCAN's Fermi level to the bulk's HSE06 band edges through the electrostatic potential in that middle, with spin–orbit coupling in the valence edge. It and the interface energy are means of the cell's two interfaces. The interface energy is against the bulk semiconductor and the strained contact, whose strain energy is the learned potential's, at the chemical potentials given, which are in the middle of any range that is left free, and against the pure element for any added atoms. That with no reservoir has each cell at the potentials that favour it least, of those that the two crystals allow with the difference between the two mixed elements held as given. A relaxation has settled once its forces are under 0.12 eV/Å and the next step promises under 0.03 eV, or once they are under 0.35 eV/Å and two steps have gained under 0.03 eV.", "check_against_measurements": {"summary": "This method failed its comparison with measurements on such contacts. Against 47 published barriers of cleanly laid contacts on III–V crystals, nearly all pure metals and two on an antimony-covered face, it was 0.30 eV off (root mean square), and 0.19 eV too low on average. The difference between two contacts on one crystal was 0.22 eV off, which is worse than the 0.17 eV of predicting none, though the difference between two semiconductors under one metal did beat that. These compounds, the ordered alloys and interface energies are unchecked. So these values are this method's, and aren't known to be a real contact's.", "properties": {}}, "notes": ["every interface is clean and at 0 K; the search lets the outer 3 to 4 Å of each crystal mix, which for a reactive metal can take up most or all of the contact, as that may be only 11 Å thick", "the search is short and can miss the lowest arrangement, and the barriers have no image lowering or band bending", "the k-mesh is shifted to leave out the zone's centre, so states at a band's very edge aren't sampled; a negative barrier means that the Fermi level lies in the band, and its size is rough", "VASP supplied the band edges' small steps from the k-mesh to the true extrema, and the spin–orbit shift", "the two mixed elements' chemical potentials differ as the energies of formation of InP and GaP do, or as nearly as the contact allows", "InGaP₂ is an ordered crystal, which stands for the alloy with equal parts"], "electron_barrier_eV": 1.1, "hole_barrier_eV": 0.63, "hse06_band_gap_eV": 1.73, "interface_energy_J_per_m2": 0.52, "interface_energy_with_no_reservoir_J_per_m2": 0.55, "values_are": "means over the cells", "cells_without_a_result": 0, "barrier_standard_error_eV": 0.07, "barrier_standard_error_is": "from the 0.14 eV by which such a contact's cells usually scatter", "chemical_potentials_against_the_elements_eV": {"In": -0.07, "Ga": -0.37, "P": -0.63, "Au": -0.07}, "cells": [{"contact_face": "(001)", "contact_strains_percent": [5.7, -3.1], "area_angstrom2": 114.3, "formula": "Au41Ga66In36P65", "electron_barrier_eV": 1.06, "hole_barrier_eV": 0.67, "interface_energy_J_per_m2": 0.58, "k_mesh": [4, 2, 1], "largest_force_eV_per_angstrom": 0.095, "relaxation_settled": true, "thickest_mixed_layer_angstrom": 0.0, "contact_atoms": 77, "contact_atoms_over_3.6_angstrom_from_the_semiconductors": 47, "structure_from_the_learned_potential": {"lattice_angstrom": [[4.002, 5.714, 0.0], [-12.006, 11.427, 0.0], [-6.791, 2.1, 39.093]], "species": ["Ga", "Ga", "Ga", "Ga", "Ga", "Ga", "Ga", "Ga", "Ga", "Au", "Au", "Au", "Ga", "Au", "Au", "Au", "Au", "Au", "Au", "Ga", "Au", "Ga", "Ga", "Au", "In", "In", "In", "In", "In", "P", "P", "P", "P", "P", "P", "P", "P", "P", "P", "Ga", "Ga", "Ga", "Ga", "Ga", "In", "In", "In", "In", "In", "P", "P", "P", "P", "P", "Ga", "P", "Ga", "P", "Ga", "P", "Ga", "P", "Ga", "P", "P", "In", "P", "In", "P", "In", "P", "In", "P", "In", "Ga", "P", "Ga", "P", "Ga", "P", "Ga", "P", "Ga", "P", "P", "In", "P", "In", "P", "In", "P", "In", "P", "In", "Ga", "P", "Ga", "P", "Ga", "P", "Ga", "P", "Ga", "P", "P", "In", "P", "In", "P", "In", "P", "In", "P", "In", "Ga", "P", "Ga", "P", "Ga", "P", "Ga", "P", "Ga", "P", "P", "P", "P", "P", "P", "In", "In", "In", "In", "In", "Ga", "Ga", "Ga", "Ga", "Ga", "P", "P", "P", "P", "P", "P", "P", "P", "P", "In", "P", "In", "In", "In", "In", "Ga", "Ga", "In", "Ga", "Au", "Au", "Au", "Au", "Au", "Au", "Au", "Au", "Au", "Au", "Ga", "Ga", "Ga", "Ga", "Ga", "Ga", "Ga", "Ga", "Ga", "Au", "Au", "Au", "Au", "Au", "Au", "Au", "Au", "Au", "Au", "Ga", "Ga", "Ga", "Ga", "Ga", "Ga", "Ga", "Ga", "Ga", "Ga", "Ga", "Au", "Au", "Au", "Au", "Au", "Au", "Au", "Au", "Au", "Au"], "cartesian_positions_angstrom": [[-3.118, 4.368, -17.152], [3.402, 6.152, -16.939], [-7.775, 14.515, -17.228], [-6.396, 11.587, -17.039], [-4.095, 7.767, -16.609], [0.224, 7.017, -15.966], [-2.04, 10.949, -15.69], [0.848, 3.453, -15.402], [-8.049, 8.19, -15.412], [-10.07, 9.701, -15.058], [-1.467, 4.707, -15.243], [-0.17, 9.386, -14.87], [-5.322, 10.166, -15.044], [-8.687, 14.351, -14.844], [-1.345, 1.852, -14.789], [-5.669, 7.678, -14.605], [-2.085, 7.409, -14.579], [-6.434, 12.552, -14.574], [-10.57, 12.445, -14.32], [-8.385, 11.184, -13.878], [0.809, 5.699, -13.836], [3.482, 5.275, -13.752], [-3.928, 5.998, -13.675], [-3.753, 11.752, -13.748], [-6.06, 14.081, -12.241], [-1.961, 2.856, -12.271], [-1.997, 8.593, -12.152], [-5.976, 8.593, -12.052], [-10.083, 14.064, -12.048], [-3.967, 10.178, -11.949], [0.077, 4.392, -11.963], [-8.089, 9.991, -11.865], [-3.964, 4.435, -11.896], [-8.067, 15.617, -11.738], [-1.954, 7.045, -10.088], [2.016, 7.069, -10.127], [-6.024, 12.684, -10.071], [-5.973, 7.035, -10.03], [-10.034, 12.621, -9.986], [0.043, 5.717, -9.999], [-8.011, 11.355, -9.932], [-3.982, 11.429, -9.957], [-3.96, 5.75, -9.926], [-8.062, 17.1, -9.908], [-6.022, 14.249, -8.061], [-10.031, 14.26, -8.034], [-1.984, 2.843, -8.055], [-1.978, 8.562, -8.042], [-5.981, 8.57, -8.014], [0.005, 4.42, -7.998], [-3.979, 4.406, -7.976], [-3.98, 10.118, -7.976], [-8.01, 10.075, -7.951], [-8.029, 15.799, -7.946], [-8.004, 11.427, -6.003], [-6.003, 12.735, -6.003], [-4.002, 5.714, -6.003], [-2.001, 7.021, -6.003], [-4.002, 11.427, -6.003], [-6.003, 7.021, -6.003], [4.002, 5.714, -6.003], [-10.005, 12.735, -6.003], [0.0, 5.714, -6.003], [2.001, 7.021, -6.003], [-8.004, 10.119, -4.002], [-6.003, 14.284, -4.002], [-4.002, 4.406, -4.002], [-2.001, 8.57, -4.002], [-4.002, 10.119, -4.002], [-6.003, 8.57, -4.002], [-8.004, 15.833, -4.002], [2.001, 2.857, -4.002], [0.0, 4.406, -4.002], [-2.001, 2.857, -4.002], [-8.004, 11.427, -2.001], [-6.003, 12.735, -2.001], [-4.002, 5.714, -2.001], [-2.001, 7.021, -2.001], [-4.002, 11.427, -2.001], [-6.003, 7.021, -2.001], [4.002, 5.714, -2.001], [-10.005, 12.735, -2.001], [0.0, 5.714, -2.001], [2.001, 7.021, -2.001], [-8.004, 10.119, 0.0], [-6.003, 14.284, 0.0], [-4.002, 4.406, 0.0], [-2.001, 8.57, 0.0], [-4.002, 10.119, 0.0], [-6.003, 8.57, 0.0], [-8.004, 15.833, 0.0], [2.001, 2.857, 0.0], [0.0, 4.406, 0.0], [-2.001, 2.857, 0.0], [-8.004, 11.427, 2.001], [-6.003, 12.735, 2.001], [-4.002, 5.714, 2.001], [-2.001, 7.021, 2.001], [-4.002, 11.427, 2.001], [-6.003, 7.021, 2.001], [4.002, 5.714, 2.001], [-10.005, 12.735, 2.001], [0.0, 5.714, 2.001], [2.001, 7.021, 2.001], [-8.004, 10.119, 4.002], [-6.003, 14.284, 4.002], [-4.002, 4.406, 4.002], [-2.001, 8.57, 4.002], [-4.002, 10.119, 4.002], [-6.003, 8.57, 4.002], [-8.004, 15.833, 4.002], [2.001, 2.857, 4.002], [0.0, 4.406, 4.002], [-2.001, 2.857, 4.002], [-8.004, 11.427, 6.003], [-6.003, 12.735, 6.003], [-4.002, 5.714, 6.003], [-2.001, 7.021, 6.003], [-4.002, 11.427, 6.003], [-6.003, 7.021, 6.003], [4.002, 5.714, 6.003], [-10.005, 12.735, 6.003], [0.0, 5.714, 6.003], [2.001, 7.021, 6.003], [-4.013, 10.093, 7.947], [-3.992, 4.391, 7.954], [-8.023, 10.111, 7.971], [0.019, 4.389, 7.96], [-8.018, 15.814, 8.001], [-6.027, 8.564, 8.026], [-1.996, 8.562, 8.033], [-1.985, 2.845, 8.03], [-6.018, 14.258, 8.053], [-10.005, 14.238, 8.068], [-4.008, 5.742, 9.888], [-4.015, 11.387, 9.917], [0.01, 5.706, 9.918], [-8.018, 11.405, 9.95], [-8.025, 17.074, 10.026], [-6.032, 6.99, 10.016], [-1.984, 7.008, 10.042], [2.018, 7.014, 10.057], [-6.011, 12.7, 10.082], [-10.032, 12.674, 10.092], [-4.011, 9.953, 11.781], [-4.025, 4.398, 11.804], [-8.002, 9.991, 11.835], [0.073, 4.395, 11.875], [-1.989, 2.904, 12.039], [-8.084, 15.763, 12.014], [-6.009, 8.412, 12.143], [-1.969, 8.473, 12.158], [-6.066, 14.215, 12.151], [-10.018, 14.118, 12.214], [0.368, 5.873, 13.722], [-3.83, 5.528, 13.853], [-3.939, 11.21, 13.967], [-8.042, 11.136, 13.882], [3.432, 5.129, 14.274], [-1.88, 7.075, 14.506], [-10.104, 12.591, 14.564], [-5.765, 7.048, 14.51], [1.05, 8.203, 14.562], [-7.407, 13.593, 14.619], [-8.487, 8.223, 14.727], [-1.596, 9.885, 15.289], [0.895, 3.775, 15.09], [-6.116, 9.845, 15.18], [-6.322, 15.826, 15.412], [-1.61, 4.558, 15.407], [-3.887, 8.515, 15.628], [-0.621, 1.71, 15.454], [-5.841, 12.162, 16.114], [2.471, 5.002, 16.696], [-5.918, 6.055, 17.032], [-8.606, 13.197, 16.926], [-7.884, 9.562, 17.054], [-4.122, 12.831, 17.926], [-9.892, 10.94, 17.792], [1.01, 2.543, 17.726], [-1.81, 6.091, 17.431], [-2.572, 8.863, 17.958], [-6.975, 11.788, 18.444], [-8.386, 15.239, 18.638], [2.14, 7.303, 17.818], [-4.083, 4.575, 18.144], [-5.586, 8.584, 17.993], [-0.214, 7.981, 16.792], [-5.96, 14.273, 19.146], [-11.643, 12.046, 19.29], [-0.958, 4.0, 18.639], [-3.799, 6.936, 19.082], [-4.248, 10.557, 18.994], [-6.89, 7.46, 20.22], [-8.775, 11.129, 20.27], [-10.248, 14.52, 20.304], [0.185, 6.411, 19.346], [-1.474, 9.57, 20.273], [-6.191, 9.978, 20.646], [-7.84, 13.578, 20.971], [2.462, 5.692, 20.805], [-2.796, 3.086, 20.248], [-4.828, 6.269, 21.314], [-8.722, 8.829, 21.554], [-10.69, 12.327, 21.75], [-0.058, 4.566, 21.359], [-1.016, 7.39, 21.488], [-3.496, 10.82, 21.484]]}, "structure_relaxed_in_r2scan": {"lattice_angstrom": [[4.002, 5.714, 0.0], [-12.006, 11.427, 0.0], [-6.693, 2.03, 39.071]], "species": ["Ga", "Ga", "Ga", "Ga", "Ga", "Ga", "Ga", "Ga", "Ga", "Au", "Au", "Au", "Ga", "Au", "Au", "Au", "Au", "Au", "Au", "Ga", "Au", "Ga", "Ga", "Au", "In", "In", "In", "In", "In", "P", "P", "P", "P", "P", "P", "P", "P", "P", "P", "Ga", "Ga", "Ga", "Ga", "Ga", "In", "In", "In", "In", "In", "P", "P", "P", "P", "P", "Ga", "P", "Ga", "P", "Ga", "P", "Ga", "P", "Ga", "P", "P", "In", "P", "In", "P", "In", "P", "In", "P", "In", "Ga", "P", "Ga", "P", "Ga", "P", "Ga", "P", "Ga", "P", "P", "In", "P", "In", "P", "In", "P", "In", "P", "In", "Ga", "P", "Ga", "P", "Ga", "P", "Ga", "P", "Ga", "P", "P", "In", "P", "In", "P", "In", "P", "In", "P", "In", "Ga", "P", "Ga", "P", "Ga", "P", "Ga", "P", "Ga", "P", "P", "P", "P", "P", "P", "In", "In", "In", "In", "In", "Ga", "Ga", "Ga", "Ga", "Ga", "P", "P", "P", "P", "P", "P", "P", "P", "P", "In", "P", "In", "In", "In", "In", "Ga", "Ga", "In", "Ga", "Au", "Au", "Au", "Au", "Au", "Au", "Au", "Au", "Au", "Au", "Ga", "Ga", "Ga", "Ga", "Ga", "Ga", "Ga", "Ga", "Ga", "Au", "Au", "Au", "Au", "Au", "Au", "Au", "Au", "Au", "Au", "Ga", "Ga", "Ga", "Ga", "Ga", "Ga", "Ga", "Ga", "Ga", "Ga", "Ga", "Au", "Au", "Au", "Au", "Au", "Au", "Au", "Au", "Au", "Au"], "cartesian_positions_angstrom": [[-3.177, 4.475, -17.19], [3.286, 6.26, -16.993], [-7.8, 14.6, -17.15], [-6.572, 11.469, -17.042], [-4.027, 7.807, -16.564], [0.122, 6.885, -15.971], [-2.005, 10.84, -15.554], [0.826, 3.431, -15.456], [-8.036, 8.197, -15.484], [-10.093, 9.621, -15.034], [-1.488, 4.689, -15.233], [-0.064, 9.285, -14.919], [-5.36, 10.136, -14.95], [-8.694, 14.249, -14.776], [-1.451, 1.839, -14.786], [-5.636, 7.624, -14.589], [-2.092, 7.448, -14.589], [-6.422, 12.504, -14.582], [-10.662, 12.437, -14.365], [-8.432, 11.162, -13.942], [0.777, 5.625, -13.826], [3.432, 5.218, -13.809], [-3.838, 5.915, -13.719], [-3.783, 11.799, -13.728], [-6.042, 14.14, -12.248], [-1.968, 2.879, -12.251], [-1.98, 8.59, -12.151], [-5.972, 8.624, -12.054], [-10.06, 14.028, -12.052], [-3.948, 10.191, -11.952], [0.103, 4.35, -11.937], [-8.071, 10.04, -11.881], [-3.969, 4.458, -11.876], [-8.077, 15.634, -11.753], [-1.948, 7.046, -10.078], [2.014, 7.066, -10.119], [-6.015, 12.7, -10.087], [-5.974, 7.05, -10.036], [-10.031, 12.601, -9.977], [0.046, 5.713, -9.992], [-7.993, 11.363, -9.928], [-3.978, 11.443, -9.963], [-3.96, 5.767, -9.912], [-8.072, 17.09, -9.9], [-6.014, 14.246, -8.061], [-10.028, 14.254, -8.035], [-1.987, 2.842, -8.05], [-1.977, 8.563, -8.037], [-5.981, 8.572, -8.011], [0.008, 4.414, -7.999], [-3.98, 4.409, -7.976], [-3.979, 10.123, -7.987], [-8.005, 10.079, -7.954], [-8.024, 15.791, -7.942], [-8.004, 11.427, -6.003], [-6.003, 12.735, -6.003], [-4.002, 5.714, -6.003], [-2.001, 7.021, -6.003], [-4.002, 11.427, -6.003], [-6.003, 7.021, -6.003], [4.002, 5.714, -6.003], [-10.005, 12.735, -6.003], [0.0, 5.714, -6.003], [2.001, 7.021, -6.003], [-8.004, 10.119, -4.002], [-6.003, 14.284, -4.002], [-4.002, 4.406, -4.002], [-2.001, 8.57, -4.002], [-4.002, 10.119, -4.002], [-6.003, 8.57, -4.002], [-8.004, 15.833, -4.002], [2.001, 2.857, -4.002], [0.0, 4.406, -4.002], [-2.001, 2.857, -4.002], [-8.004, 11.427, -2.001], [-6.003, 12.735, -2.001], [-4.002, 5.714, -2.001], [-2.001, 7.021, -2.001], [-4.002, 11.427, -2.001], [-6.003, 7.021, -2.001], [4.002, 5.714, -2.001], [-10.005, 12.735, -2.001], [0.0, 5.714, -2.001], [2.001, 7.021, -2.001], [-8.004, 10.119, 0.0], [-6.003, 14.284, 0.0], [-4.002, 4.406, 0.0], [-2.001, 8.57, 0.0], [-4.002, 10.119, 0.0], [-6.003, 8.57, 0.0], [-8.004, 15.833, 0.0], [2.001, 2.857, 0.0], [0.0, 4.406, 0.0], [-2.001, 2.857, 0.0], [-8.004, 11.427, 2.001], [-6.003, 12.735, 2.001], [-4.002, 5.714, 2.001], [-2.001, 7.021, 2.001], [-4.002, 11.427, 2.001], [-6.003, 7.021, 2.001], [4.002, 5.714, 2.001], [-10.005, 12.735, 2.001], [0.0, 5.714, 2.001], [2.001, 7.021, 2.001], [-8.004, 10.119, 4.002], [-6.003, 14.284, 4.002], [-4.002, 4.406, 4.002], [-2.001, 8.57, 4.002], [-4.002, 10.119, 4.002], [-6.003, 8.57, 4.002], [-8.004, 15.833, 4.002], [2.001, 2.857, 4.002], [0.0, 4.406, 4.002], [-2.001, 2.857, 4.002], [-8.004, 11.427, 6.003], [-6.003, 12.735, 6.003], [-4.002, 5.714, 6.003], [-2.001, 7.021, 6.003], [-4.002, 11.427, 6.003], [-6.003, 7.021, 6.003], [4.002, 5.714, 6.003], [-10.005, 12.735, 6.003], [0.0, 5.714, 6.003], [2.001, 7.021, 6.003], [-4.015, 10.099, 7.95], [-3.995, 4.403, 7.96], [-8.025, 10.112, 7.967], [0.012, 4.402, 7.969], [-8.026, 15.818, 8.006], [-6.028, 8.563, 8.03], [-1.999, 8.57, 8.028], [-1.989, 2.852, 8.024], [-6.025, 14.266, 8.046], [-10.015, 14.246, 8.057], [-4.006, 5.77, 9.882], [-4.019, 11.408, 9.907], [0.003, 5.73, 9.918], [-8.028, 11.43, 9.926], [-8.032, 17.085, 10.024], [-6.037, 7.012, 10.044], [-1.988, 7.04, 10.053], [2.013, 7.031, 10.054], [-6.019, 12.716, 10.071], [-10.049, 12.688, 10.077], [-4.023, 9.969, 11.765], [-4.02, 4.435, 11.795], [-8.045, 10.047, 11.828], [0.053, 4.447, 11.885], [-1.99, 2.927, 12.039], [-8.112, 15.776, 12.013], [-6.051, 8.471, 12.164], [-1.964, 8.521, 12.168], [-6.094, 14.226, 12.158], [-10.058, 14.15, 12.194], [0.386, 5.885, 13.757], [-3.741, 5.412, 13.918], [-3.984, 11.242, 13.938], [-8.103, 11.114, 13.912], [3.482, 5.165, 14.276], [-1.885, 7.072, 14.53], [-10.108, 12.644, 14.532], [-5.766, 7.008, 14.537], [1.092, 8.243, 14.595], [-7.436, 13.597, 14.678], [-8.57, 8.252, 14.641], [-1.629, 9.825, 15.124], [0.96, 3.813, 15.138], [-6.139, 9.78, 15.056], [-6.299, 15.85, 15.454], [-1.539, 4.588, 15.436], [-3.892, 8.505, 15.575], [-0.571, 1.755, 15.485], [-5.839, 12.082, 16.038], [2.517, 5.075, 16.704], [-5.919, 5.82, 17.057], [-8.648, 13.172, 16.951], [-7.915, 9.517, 17.02], [-4.122, 12.772, 17.845], [-9.936, 10.908, 17.876], [0.969, 2.408, 17.75], [-1.757, 6.089, 17.489], [-2.542, 8.876, 17.934], [-6.967, 11.675, 18.344], [-8.418, 15.207, 18.636], [2.113, 7.318, 17.893], [-3.999, 4.492, 18.178], [-5.56, 8.412, 17.775], [-0.199, 7.972, 16.806], [-5.969, 14.189, 19.117], [-11.804, 11.955, 19.399], [-0.932, 3.988, 18.711], [-3.77, 6.908, 19.011], [-4.386, 10.474, 18.868], [-6.818, 7.447, 20.088], [-8.708, 11.159, 20.27], [-10.332, 14.429, 20.234], [0.192, 6.478, 19.399], [-1.484, 9.528, 20.295], [-6.177, 9.956, 20.677], [-7.881, 13.614, 21.028], [2.887, 5.154, 21.407], [-2.804, 3.124, 20.337], [-4.781, 6.242, 21.278], [-8.659, 8.798, 21.455], [-10.602, 12.37, 21.845], [-0.006, 4.614, 21.246], [-1.017, 7.393, 21.588], [-3.515, 10.842, 21.347]]}}, {"contact_face": "(100)", "contact_strains_percent": [3.6, -3.6], "area_angstrom2": 114.3, "formula": "Au60Ga83In36P65", "electron_barrier_eV": 1.13, "hole_barrier_eV": 0.61, "interface_energy_J_per_m2": 0.54, "k_mesh": [4, 2, 1], "largest_force_eV_per_angstrom": 0.089, "relaxation_settled": true, "thickest_mixed_layer_angstrom": 0.2, "contact_atoms": 113, "contact_atoms_over_3.6_angstrom_from_the_semiconductors": 85, "structure_from_the_learned_potential": {"lattice_angstrom": [[-8.004, 5.714, 0.0], [-4.002, -11.427, 0.0], [1.546, 3.417, 44.742]], "species": ["Au", "Au", "Au", "Au", "Au", "Au", "Au", "Au", "Au", "Au", "Ga", "Ga", "Ga", "Au", "Ga", "Ga", "Ga", "Ga", "Ga", "Ga", "Au", "Au", "Au", "Au", "Au", "Au", "Au", "Au", "Au", "In", "Ga", "In", "In", "In", "In", "In", "P", "P", "P", "P", "P", "P", "P", "P", "P", "P", "Ga", "Ga", "Ga", "Ga", "Ga", "In", "In", "In", "In", "In", "P", "P", "P", "P", "P", "Ga", "P", "Ga", "P", "Ga", "P", "Ga", "P", "Ga", "P", "P", "In", "P", "In", "P", "In", "P", "In", "P", "In", "Ga", "P", "Ga", "P", "Ga", "P", "Ga", "P", "Ga", "P", "P", "In", "P", "In", "P", "In", "P", "In", "P", "In", "Ga", "P", "Ga", "P", "Ga", "P", "Ga", "P", "Ga", "P", "P", "In", "P", "In", "P", "In", "P", "In", "P", "In", "Ga", "P", "Ga", "P", "Ga", "P", "Ga", "P", "Ga", "P", "P", "P", "P", "P", "P", "In", "In", "In", "In", "In", "Ga", "Ga", "Ga", "Ga", "Ga", "P", "P", "P", "P", "P", "P", "P", "P", "P", "Ga", "P", "In", "In", "In", "In", "Ga", "Ga", "Au", "Au", "In", "Au", "Au", "Au", "Au", "Au", "Au", "Au", "Au", "Ga", "Ga", "Ga", "Ga", "Ga", "Ga", "Ga", "Ga", "Ga", "Ga", "Au", "Au", "Au", "Au", "Au", "Au", "Au", "Au", "Au", "Au", "Ga", "Ga", "Ga", "Ga", "Ga", "Ga", "Ga", "Ga", "Ga", "Ga", "Au", "Au", "Au", "Au", "Au", "Au", "Au", "Au", "Au", "Au", "Ga", "Ga", "Ga", "Ga", "Ga", "Ga", "Ga", "Ga", "Ga", "Ga", "Au", "Au", "Au", "Au", "Au", "Au", "Au", "Au", "Au", "Au", "Ga", "Ga", "Ga", "Ga", "Ga", "Ga", "Ga", "Ga", "Ga", "Ga"], "cartesian_positions_angstrom": [[-4.61, -6.472, -17.65], [-5.334, -3.127, -17.785], [-11.573, -4.284, -17.671], [-6.092, 0.369, -17.708], [-8.003, -1.786, -17.866], [-1.604, -0.638, -17.806], [-9.042, 1.612, -17.448], [-6.442, -8.774, -17.573], [-7.349, -5.173, -17.548], [-7.04, 3.699, -17.228], [-4.964, 2.386, -16.514], [-9.704, -5.77, -16.375], [-3.54, -4.432, -16.353], [-3.782, -1.314, -16.207], [-5.038, -9.776, -15.528], [-6.355, -0.942, -15.539], [-3.468, -7.29, -15.494], [-1.15, -1.866, -15.524], [-7.902, -3.579, -15.444], [-6.322, -6.434, -15.364], [-8.969, -1.197, -15.31], [-5.452, -3.252, -14.835], [-10.491, -3.809, -14.75], [-7.22, -8.76, -14.618], [-1.681, -4.181, -14.588], [-5.772, 1.327, -14.27], [-8.584, -5.735, -13.974], [-4.33, -5.496, -13.821], [-0.393, -0.036, -13.799], [-3.295, -0.02, -13.868], [-7.869, 0.237, -13.45], [-5.908, -2.919, -12.193], [-10.058, -2.884, -12.199], [-5.988, 2.85, -12.023], [-6.067, -8.476, -12.104], [-1.912, -3.082, -12.101], [-4.021, -6.988, -11.983], [-8.074, -6.92, -11.949], [-8.028, 4.322, -11.888], [-3.87, -1.43, -11.839], [-7.964, -1.423, -11.819], [-5.988, -4.396, -10.091], [-10.035, -4.362, -10.09], [-1.996, 1.339, -10.096], [-5.977, 1.253, -10.019], [-1.978, -4.498, -9.997], [-8.007, 5.71, -9.987], [-8.032, -5.651, -9.968], [-4.011, -5.755, -9.963], [-3.949, -0.022, -9.942], [-7.975, -0.069, -9.878], [-5.974, -2.884, -8.046], [-1.979, -2.877, -8.039], [-5.999, 2.851, -8.032], [-6.021, -8.58, -8.039], [-10.023, -2.869, -8.036], [-8.01, -7.002, -7.998], [-7.999, 4.414, -7.986], [-4.019, -7.036, -7.968], [-3.978, -1.323, -7.967], [-7.989, -1.362, -7.923], [-8.004, -5.714, -6.003], [-6.003, 1.308, -6.003], [-8.004, 0.0, -6.003], [-10.005, -4.406, -6.003], [-4.002, -5.714, -6.003], [-2.001, 1.308, -6.003], [-4.002, 0.0, -6.003], [-6.003, -4.406, -6.003], [0.0, 0.0, -6.003], [-2.001, -4.406, -6.003], [-8.004, -7.021, -4.002], [-6.003, 2.857, -4.002], [-8.004, -1.308, -4.002], [-10.005, -2.857, -4.002], [-4.002, -7.021, -4.002], [-6.003, -8.57, -4.002], [-4.002, -1.308, -4.002], [-6.003, -2.857, -4.002], [-8.004, 4.406, -4.002], [-2.001, -2.857, -4.002], [-8.004, -5.714, -2.001], [-6.003, 1.308, -2.001], [-8.004, 0.0, -2.001], [-10.005, -4.406, -2.001], [-4.002, -5.714, -2.001], [-2.001, 1.308, -2.001], [-4.002, 0.0, -2.001], [-6.003, -4.406, -2.001], [0.0, 0.0, -2.001], [-2.001, -4.406, -2.001], [-8.004, -7.021, 0.0], [-6.003, 2.857, 0.0], [-8.004, -1.308, 0.0], [-10.005, -2.857, 0.0], [-4.002, -7.021, 0.0], [-6.003, -8.57, 0.0], [-4.002, -1.308, 0.0], [-6.003, -2.857, 0.0], [-8.004, 4.406, 0.0], [-2.001, -2.857, 0.0], [-8.004, -5.714, 2.001], [-6.003, 1.308, 2.001], [-8.004, 0.0, 2.001], [-10.005, -4.406, 2.001], [-4.002, -5.714, 2.001], [-2.001, 1.308, 2.001], [-4.002, 0.0, 2.001], [-6.003, -4.406, 2.001], [0.0, 0.0, 2.001], [-2.001, -4.406, 2.001], [-8.004, -7.021, 4.002], [-6.003, 2.857, 4.002], [-8.004, -1.308, 4.002], [-10.005, -2.857, 4.002], [-4.002, -7.021, 4.002], [-6.003, -8.57, 4.002], [-4.002, -1.308, 4.002], [-6.003, -2.857, 4.002], [-8.004, 4.406, 4.002], [-2.001, -2.857, 4.002], [-8.004, -5.714, 6.003], [-6.003, 1.308, 6.003], [-8.004, 0.0, 6.003], [-10.005, -4.406, 6.003], [-4.002, -5.714, 6.003], [-2.001, 1.308, 6.003], [-4.002, 0.0, 6.003], [-6.003, -4.406, 6.003], [0.0, 0.0, 6.003], [-2.001, -4.406, 6.003], [-4.001, -1.344, 7.932], [-8.032, -1.336, 7.944], [-7.993, -7.035, 7.959], [-8.014, 4.392, 7.991], [-4.002, -7.011, 8.001], [-6.007, 2.861, 8.019], [-6.018, -2.87, 8.033], [-5.991, -8.594, 8.049], [-10.028, -2.894, 8.058], [-1.999, -2.893, 8.068], [-4.036, -0.029, 9.886], [-8.023, -0.025, 9.908], [-8.007, -5.727, 9.931], [-3.983, -5.679, 9.978], [-8.01, 5.626, 10.029], [-6.028, 1.27, 9.986], [-2.006, 1.248, 10.048], [-6.017, -4.394, 10.079], [-10.028, -4.452, 10.085], [-1.977, -4.377, 10.154], [-4.151, -1.516, 11.708], [-8.032, -7.213, 11.775], [-7.925, -1.422, 11.787], [-3.987, -7.069, 11.898], [-6.082, -2.876, 11.919], [-8.004, 4.387, 12.079], [-6.092, 2.68, 12.108], [-5.967, -8.672, 12.134], [-9.958, -2.895, 12.141], [-2.047, -2.892, 12.317], [-8.502, -5.844, 13.568], [-4.165, -0.15, 13.598], [-11.187, -5.52, 13.736], [-8.063, -0.198, 13.81], [-4.139, -5.593, 13.986], [-1.922, 0.824, 14.038], [-6.515, -4.205, 14.061], [-5.91, 1.434, 14.509], [-9.381, -3.719, 14.741], [-2.865, -3.317, 14.892], [-4.14, -8.509, 14.853], [-5.518, -1.748, 15.134], [-8.572, -7.686, 15.348], [-8.146, -1.829, 15.817], [-8.9, 1.031, 15.812], [-6.482, -8.986, 15.947], [-2.007, -1.021, 15.794], [-7.248, -5.616, 16.104], [-6.987, 3.286, 16.061], [-11.072, -4.499, 16.589], [-3.604, -6.76, 16.632], [-4.603, -3.475, 16.817], [-5.256, 0.239, 16.75], [-2.929, 0.573, 17.818], [-7.618, -7.526, 18.094], [-2.129, -2.98, 17.786], [-8.654, -3.968, 17.646], [-9.344, -0.666, 17.875], [-7.284, 1.448, 17.946], [-8.126, 4.884, 17.694], [-6.493, -1.895, 17.949], [-4.847, -8.726, 18.031], [-5.497, -5.539, 18.002], [-4.931, 1.943, 19.015], [-9.696, -6.144, 18.721], [-4.042, -1.53, 18.933], [-10.483, -2.718, 19.036], [-3.178, -4.963, 19.101], [-7.606, -0.424, 19.904], [-8.494, 3.061, 19.779], [-6.975, -3.869, 19.665], [-1.216, 0.71, 19.787], [-5.968, -7.238, 20.058], [-3.632, 0.259, 20.872], [-8.505, -7.639, 21.009], [-2.876, -3.026, 20.983], [-9.281, -4.315, 20.899], [-10.029, -0.867, 20.916], [-6.562, 1.692, 21.02], [-7.265, 5.052, 20.848], [-5.705, -1.924, 20.98], [-4.073, -8.748, 21.101], [-4.994, -5.034, 21.002], [-6.588, -9.081, 22.076], [-7.336, -5.582, 22.096], [-1.599, -1.073, 22.084], [-8.123, -2.312, 22.082], [-8.991, 1.245, 22.056], [-5.37, 0.02, 22.83], [-6.207, 3.584, 22.969], [-4.542, -3.36, 23.019], [-10.942, -4.606, 22.972], [-3.729, -6.749, 22.877], [-2.9, 0.428, 23.888], [-7.793, -7.365, 24.047], [-2.099, -2.938, 24.082], [-8.496, -4.177, 24.108], [-9.31, -0.639, 23.953], [-7.28, 1.454, 23.996], [-8.113, 4.861, 24.246], [-6.538, -1.958, 24.119], [-4.904, -8.78, 24.036], [-5.632, -5.454, 24.121], [-4.782, 1.892, 24.991], [-9.775, -6.039, 25.356], [-4.125, -1.544, 25.119], [-10.371, -2.703, 25.081], [-3.23, -5.0, 25.201], [-7.74, -0.382, 26.063], [-8.591, 2.916, 26.252], [-6.842, -3.868, 26.103], [-1.386, 0.76, 26.026], [-6.139, -7.375, 26.115]]}, "structure_relaxed_in_r2scan": {"lattice_angstrom": [[-8.004, 5.714, 0.0], [-4.002, -11.427, 0.0], [1.558, 3.474, 44.804]], "species": ["Au", "Au", "Au", "Au", "Au", "Au", "Au", "Au", "Au", "Au", "Ga", "Ga", "Ga", "Au", "Ga", "Ga", "Ga", "Ga", "Ga", "Ga", "Au", "Au", "Au", "Au", "Au", "Au", "Au", "Au", "Au", "In", "Ga", "In", "In", "In", "In", "In", "P", "P", "P", "P", "P", "P", "P", "P", "P", "P", "Ga", "Ga", "Ga", "Ga", "Ga", "In", "In", "In", "In", "In", "P", "P", "P", "P", "P", "Ga", "P", "Ga", "P", "Ga", "P", "Ga", "P", "Ga", "P", "P", "In", "P", "In", "P", "In", "P", "In", "P", "In", "Ga", "P", "Ga", "P", "Ga", "P", "Ga", "P", "Ga", "P", "P", "In", "P", "In", "P", "In", "P", "In", "P", "In", "Ga", "P", "Ga", "P", "Ga", "P", "Ga", "P", "Ga", "P", "P", "In", "P", "In", "P", "In", "P", "In", "P", "In", "Ga", "P", "Ga", "P", "Ga", "P", "Ga", "P", "Ga", "P", "P", "P", "P", "P", "P", "In", "In", "In", "In", "In", "Ga", "Ga", "Ga", "Ga", "Ga", "P", "P", "P", "P", "P", "P", "P", "P", "P", "Ga", "P", "In", "In", "In", "In", "Ga", "Ga", "Au", "Au", "In", "Au", "Au", "Au", "Au", "Au", "Au", "Au", "Au", "Ga", "Ga", "Ga", "Ga", "Ga", "Ga", "Ga", "Ga", "Ga", "Ga", "Au", "Au", "Au", "Au", "Au", "Au", "Au", "Au", "Au", "Au", "Ga", "Ga", "Ga", "Ga", "Ga", "Ga", "Ga", "Ga", "Ga", "Ga", "Au", "Au", "Au", "Au", "Au", "Au", "Au", "Au", "Au", "Au", "Ga", "Ga", "Ga", "Ga", "Ga", "Ga", "Ga", "Ga", "Ga", "Ga", "Au", "Au", "Au", "Au", "Au", "Au", "Au", "Au", "Au", "Au", "Ga", "Ga", "Ga", "Ga", "Ga", "Ga", "Ga", "Ga", "Ga", "Ga"], "cartesian_positions_angstrom": [[-4.615, -6.489, -17.621], [-5.372, -3.14, -17.807], [-11.607, -4.281, -17.691], [-6.016, 0.217, -17.8], [-8.018, -1.906, -17.93], [-1.591, -0.692, -17.822], [-9.091, 1.606, -17.451], [-6.456, -8.765, -17.591], [-7.349, -5.216, -17.547], [-6.999, 3.652, -17.286], [-4.953, 2.275, -16.551], [-9.749, -5.748, -16.411], [-3.568, -4.424, -16.361], [-3.765, -1.359, -16.237], [-4.973, -9.726, -15.5], [-6.276, -0.904, -15.527], [-3.386, -7.308, -15.466], [-1.059, -1.873, -15.547], [-7.913, -3.485, -15.53], [-6.309, -6.457, -15.343], [-8.915, -1.009, -15.498], [-5.468, -3.255, -14.833], [-10.429, -3.839, -14.727], [-7.197, -8.837, -14.65], [-1.737, -4.14, -14.562], [-5.779, 1.379, -14.26], [-8.51, -5.686, -13.98], [-4.276, -5.505, -13.832], [-0.413, -0.062, -13.82], [-3.304, -0.084, -13.892], [-7.883, 0.256, -13.483], [-5.953, -2.9, -12.187], [-10.081, -2.876, -12.181], [-5.997, 2.857, -11.998], [-6.082, -8.5, -12.118], [-1.915, -3.07, -12.068], [-4.052, -6.991, -11.976], [-8.075, -6.917, -11.971], [-8.031, 4.328, -11.869], [-3.89, -1.436, -11.832], [-8.0, -1.385, -11.84], [-6.004, -4.392, -10.093], [-10.043, -4.364, -10.081], [-2.007, 1.33, -10.093], [-5.985, 1.255, -10.007], [-1.997, -4.5, -9.984], [-8.01, 5.71, -9.976], [-8.039, -5.654, -9.976], [-4.033, -5.755, -9.965], [-3.962, -0.024, -9.935], [-7.99, -0.065, -9.88], [-5.985, -2.884, -8.041], [-1.989, -2.875, -8.031], [-6.001, 2.855, -8.025], [-6.026, -8.584, -8.04], [-10.029, -2.867, -8.031], [-8.012, -7.003, -8.007], [-8.007, 4.409, -7.985], [-4.027, -7.036, -7.973], [-3.989, -1.328, -7.964], [-7.998, -1.361, -7.928], [-8.004, -5.714, -6.003], [-6.003, 1.308, -6.003], [-8.004, 0.0, -6.003], [-10.005, -4.406, -6.003], [-4.002, -5.714, -6.003], [-2.001, 1.308, -6.003], [-4.002, 0.0, -6.003], [-6.003, -4.406, -6.003], [0.0, 0.0, -6.003], [-2.001, -4.406, -6.003], [-8.004, -7.021, -4.002], [-6.003, 2.857, -4.002], [-8.004, -1.308, -4.002], [-10.005, -2.857, -4.002], [-4.002, -7.021, -4.002], [-6.003, -8.57, -4.002], [-4.002, -1.308, -4.002], [-6.003, -2.857, -4.002], [-8.004, 4.406, -4.002], [-2.001, -2.857, -4.002], [-8.004, -5.714, -2.001], [-6.003, 1.308, -2.001], [-8.004, 0.0, -2.001], [-10.005, -4.406, -2.001], [-4.002, -5.714, -2.001], [-2.001, 1.308, -2.001], [-4.002, 0.0, -2.001], [-6.003, -4.406, -2.001], [0.0, 0.0, -2.001], [-2.001, -4.406, -2.001], [-8.004, -7.021, 0.0], [-6.003, 2.857, 0.0], [-8.004, -1.308, 0.0], [-10.005, -2.857, 0.0], [-4.002, -7.021, 0.0], [-6.003, -8.57, 0.0], [-4.002, -1.308, 0.0], [-6.003, -2.857, 0.0], [-8.004, 4.406, 0.0], [-2.001, -2.857, 0.0], [-8.004, -5.714, 2.001], [-6.003, 1.308, 2.001], [-8.004, 0.0, 2.001], [-10.005, -4.406, 2.001], [-4.002, -5.714, 2.001], [-2.001, 1.308, 2.001], [-4.002, 0.0, 2.001], [-6.003, -4.406, 2.001], [0.0, 0.0, 2.001], [-2.001, -4.406, 2.001], [-8.004, -7.021, 4.002], [-6.003, 2.857, 4.002], [-8.004, -1.308, 4.002], [-10.005, -2.857, 4.002], [-4.002, -7.021, 4.002], [-6.003, -8.57, 4.002], [-4.002, -1.308, 4.002], [-6.003, -2.857, 4.002], [-8.004, 4.406, 4.002], [-2.001, -2.857, 4.002], [-8.004, -5.714, 6.003], [-6.003, 1.308, 6.003], [-8.004, 0.0, 6.003], [-10.005, -4.406, 6.003], [-4.002, -5.714, 6.003], [-2.001, 1.308, 6.003], [-4.002, 0.0, 6.003], [-6.003, -4.406, 6.003], [0.0, 0.0, 6.003], [-2.001, -4.406, 6.003], [-3.987, -1.345, 7.94], [-8.024, -1.335, 7.947], [-7.984, -7.041, 7.964], [-8.006, 4.4, 8.006], [-3.994, -7.02, 7.992], [-6.004, 2.862, 8.015], [-6.01, -2.865, 8.021], [-5.982, -8.602, 8.051], [-10.018, -2.894, 8.053], [-1.98, -2.892, 8.059], [-4.011, -0.03, 9.892], [-7.998, -0.024, 9.905], [-7.988, -5.728, 9.925], [-3.961, -5.671, 9.947], [-7.999, 5.629, 10.053], [-6.001, 1.269, 9.982], [-1.99, 1.256, 10.075], [-5.998, -4.394, 10.064], [-10.013, -4.457, 10.077], [-1.956, -4.377, 10.141], [-4.122, -1.496, 11.738], [-8.007, -7.182, 11.806], [-7.893, -1.441, 11.756], [-3.921, -7.042, 11.876], [-6.037, -2.873, 11.885], [-7.963, 4.376, 12.095], [-6.044, 2.678, 12.098], [-5.907, -8.612, 12.134], [-9.914, -2.914, 12.12], [-2.013, -2.882, 12.291], [-8.454, -5.761, 13.562], [-4.129, -0.116, 13.625], [-11.196, -5.776, 14.022], [-8.061, -0.261, 13.804], [-4.052, -5.636, 14.01], [-1.864, 0.853, 14.042], [-6.429, -4.212, 14.03], [-5.951, 1.434, 14.517], [-9.437, -3.702, 14.71], [-2.847, -3.304, 14.876], [-4.231, -8.469, 14.89], [-5.501, -1.712, 15.131], [-8.638, -7.659, 15.317], [-8.184, -1.844, 15.835], [-8.832, 1.071, 15.786], [-6.593, -9.029, 15.961], [-2.045, -1.029, 15.788], [-7.25, -5.636, 16.07], [-7.174, 3.509, 15.771], [-11.088, -4.579, 16.555], [-3.589, -6.752, 16.666], [-4.592, -3.456, 16.812], [-5.292, 0.249, 16.795], [-2.936, 0.53, 17.806], [-7.644, -7.465, 18.06], [-2.136, -2.966, 17.798], [-8.675, -4.046, 17.621], [-9.328, -0.638, 17.885], [-7.292, 1.583, 17.865], [-8.152, 4.867, 17.782], [-6.528, -1.921, 17.916], [-4.864, -8.764, 17.961], [-5.525, -5.499, 17.97], [-4.919, 1.978, 18.998], [-9.746, -6.144, 18.789], [-4.067, -1.543, 18.94], [-10.492, -2.738, 19.007], [-3.196, -4.96, 19.092], [-7.624, -0.403, 19.861], [-8.484, 3.051, 19.82], [-7.022, -3.833, 19.705], [-1.277, 0.75, 19.826], [-5.997, -7.264, 20.018], [-3.672, 0.295, 20.893], [-8.53, -7.643, 21.0], [-2.894, -3.036, 20.971], [-9.32, -4.29, 20.928], [-10.035, -0.874, 20.913], [-6.548, 1.642, 21.006], [-7.32, 5.078, 20.913], [-5.738, -1.887, 20.959], [-4.106, -8.714, 21.098], [-5.021, -5.076, 20.963], [-6.604, -9.066, 22.119], [-7.363, -5.594, 22.095], [-1.652, -1.076, 22.115], [-8.143, -2.314, 22.113], [-8.989, 1.224, 22.053], [-5.388, -0.0, 22.878], [-6.233, 3.562, 22.965], [-4.551, -3.37, 22.983], [-10.91, -4.622, 23.014], [-3.752, -6.757, 22.888], [-2.915, 0.419, 23.953], [-7.798, -7.401, 24.048], [-2.12, -2.936, 24.096], [-8.485, -4.185, 24.162], [-9.355, -0.617, 23.982], [-7.32, 1.465, 24.026], [-8.115, 4.856, 24.266], [-6.517, -2.005, 24.117], [-4.868, -8.839, 24.044], [-5.661, -5.431, 24.113], [-4.818, 1.876, 24.972], [-9.775, -6.052, 25.421], [-4.134, -1.57, 25.16], [-10.371, -2.696, 25.114], [-3.27, -4.968, 25.218], [-7.734, -0.446, 26.022], [-8.595, 2.93, 26.296], [-6.897, -3.846, 26.197], [-1.382, 0.773, 26.077], [-6.063, -7.32, 26.088]]}}, {"contact_face": "(100)", "contact_strains_percent": [5.5, -5.3], "area_angstrom2": 114.3, "formula": "Au50Ga70In36P65", "electron_barrier_eV": 1.12, "hole_barrier_eV": 0.61, "interface_energy_J_per_m2": 0.53, "k_mesh": [4, 2, 1], "largest_force_eV_per_angstrom": 0.067, "relaxation_settled": true, "thickest_mixed_layer_angstrom": 0.2, "contact_atoms": 90, "contact_atoms_over_3.6_angstrom_from_the_semiconductors": 64, "structure_from_the_learned_potential": {"lattice_angstrom": [[4.002, 5.714, 0.0], [-12.006, 11.427, 0.0], [0.421, -5.903, 41.08]], "species": ["Au", "Au", "Au", "Au", "Au", "Au", "Au", "Au", "Au", "Au", "Ga", "Ga", "Ga", "Ga", "Ga", "Ga", "Ga", "Ga", "Ga", "Ga", "Au", "Au", "Au", "Au", "Au", "Au", "Au", "Au", "Au", "Au", "In", "In", "In", "In", "In", "P", "P", "P", "P", "P", "P", "P", "P", "P", "P", "Ga", "Ga", "Ga", "Ga", "Ga", "In", "In", "In", "In", "In", "P", "P", "P", "P", "P", "Ga", "P", "Ga", "P", "Ga", "P", "Ga", "P", "Ga", "P", "P", "In", "P", "In", "P", "In", "P", "In", "P", "In", "Ga", "P", "Ga", "P", "Ga", "P", "Ga", "P", "Ga", "P", "P", "In", "P", "In", "P", "In", "P", "In", "P", "In", "Ga", "P", "Ga", "P", "Ga", "P", "Ga", "P", "Ga", "P", "P", "In", "P", "In", "P", "In", "P", "In", "P", "In", "Ga", "P", "Ga", "P", "Ga", "P", "Ga", "P", "Ga", "P", "P", "P", "P", "P", "P", "In", "In", "In", "In", "In", "Ga", "Ga", "Ga", "Ga", "Ga", "P", "P", "P", "P", "P", "P", "P", "P", "P", "P", "In", "In", "In", "In", "In", "Au", "In", "Ga", "Ga", "Au", "Au", "Au", "Au", "Au", "Au", "Au", "Au", "Ga", "Ga", "Ga", "Au", "Ga", "Ga", "Ga", "Ga", "Ga", "Au", "Au", "Au", "Au", "Au", "Au", "Au", "Au", "Au", "Au", "Ga", "Ga", "Ga", "Ga", "Ga", "Ga", "Ga", "Ga", "Ga", "Ga", "Au", "Au", "Au", "Au", "Au", "Au", "Au", "Au", "Au", "Au", "Ga", "Ga", "Ga", "Ga", "Ga", "Ga", "Ga", "Ga", "Ga", "Ga"], "cartesian_positions_angstrom": [[-6.438, 7.314, -17.584], [-9.698, 14.129, -17.479], [-1.139, 9.369, -17.541], [-8.053, 10.154, -16.939], [0.805, 5.881, -17.041], [-5.441, 13.496, -17.55], [-2.08, 6.616, -17.372], [-10.782, 11.41, -17.443], [-0.749, 3.44, -17.193], [-3.878, 10.362, -17.24], [-4.51, 5.951, -16.494], [-7.751, 12.667, -16.481], [-0.324, 7.959, -15.596], [0.62, 1.876, -15.578], [-3.825, 13.297, -15.455], [2.126, 4.899, -15.072], [-5.816, 10.162, -15.396], [-10.174, 10.395, -15.099], [-1.901, 4.739, -15.116], [-2.68, 9.914, -14.936], [-1.903, 2.147, -14.814], [-5.455, 7.758, -14.641], [-9.115, 13.958, -14.594], [-6.186, 13.626, -14.602], [-2.567, 7.364, -14.458], [-7.926, 11.389, -14.076], [-4.395, 5.199, -14.077], [0.036, 5.995, -13.846], [-7.959, 17.454, -13.688], [-4.369, 11.594, -13.669], [-1.947, 2.762, -12.137], [-5.999, 8.532, -12.092], [-9.962, 14.347, -12.057], [-2.055, 8.461, -12.011], [-5.963, 14.315, -12.012], [0.005, 4.439, -12.014], [-7.961, 10.14, -12.024], [-7.944, 15.913, -11.855], [-4.019, 4.232, -11.924], [-4.012, 10.091, -11.848], [-9.972, 12.766, -10.058], [-5.998, 6.987, -10.064], [2.012, 7.018, -10.043], [-2.037, 6.926, -10.013], [-5.987, 12.737, -10.03], [-7.981, 11.421, -10.022], [0.01, 5.683, -9.99], [-4.036, 5.62, -9.992], [-7.979, 17.183, -9.898], [-4.0, 11.419, -9.92], [-6.002, 8.549, -8.047], [-2.016, 8.536, -8.037], [-2.005, 2.853, -8.032], [-9.982, 14.286, -8.024], [-5.988, 14.285, -8.019], [-7.992, 10.128, -8.008], [0.009, 4.396, -7.987], [-7.984, 15.838, -7.955], [-4.023, 4.376, -7.97], [-4.004, 10.103, -7.957], [-8.004, 11.427, -6.003], [-6.003, 12.735, -6.003], [-4.002, 5.714, -6.003], [-2.001, 7.021, -6.003], [-4.002, 11.427, -6.003], [-6.003, 7.021, -6.003], [4.002, 5.714, -6.003], [-10.005, 12.735, -6.003], [0.0, 5.714, -6.003], [2.001, 7.021, -6.003], [-8.004, 10.119, -4.002], [-6.003, 14.284, -4.002], [-4.002, 4.406, -4.002], [-2.001, 8.57, -4.002], [-4.002, 10.119, -4.002], [-6.003, 8.57, -4.002], [-8.004, 15.833, -4.002], [2.001, 2.857, -4.002], [0.0, 4.406, -4.002], [-2.001, 2.857, -4.002], [-8.004, 11.427, -2.001], [-6.003, 12.735, -2.001], [-4.002, 5.714, -2.001], [-2.001, 7.021, -2.001], [-4.002, 11.427, -2.001], [-6.003, 7.021, -2.001], [4.002, 5.714, -2.001], [-10.005, 12.735, -2.001], [0.0, 5.714, -2.001], [2.001, 7.021, -2.001], [-8.004, 10.119, 0.0], [-6.003, 14.284, 0.0], [-4.002, 4.406, 0.0], [-2.001, 8.57, 0.0], [-4.002, 10.119, 0.0], [-6.003, 8.57, 0.0], [-8.004, 15.833, 0.0], [2.001, 2.857, 0.0], [0.0, 4.406, 0.0], [-2.001, 2.857, 0.0], [-8.004, 11.427, 2.001], [-6.003, 12.735, 2.001], [-4.002, 5.714, 2.001], [-2.001, 7.021, 2.001], [-4.002, 11.427, 2.001], [-6.003, 7.021, 2.001], [4.002, 5.714, 2.001], [-10.005, 12.735, 2.001], [0.0, 5.714, 2.001], [2.001, 7.021, 2.001], [-8.004, 10.119, 4.002], [-6.003, 14.284, 4.002], [-4.002, 4.406, 4.002], [-2.001, 8.57, 4.002], [-4.002, 10.119, 4.002], [-6.003, 8.57, 4.002], [-8.004, 15.833, 4.002], [2.001, 2.857, 4.002], [0.0, 4.406, 4.002], [-2.001, 2.857, 4.002], [-8.004, 11.427, 6.003], [-6.003, 12.735, 6.003], [-4.002, 5.714, 6.003], [-2.001, 7.021, 6.003], [-4.002, 11.427, 6.003], [-6.003, 7.021, 6.003], [4.002, 5.714, 6.003], [-10.005, 12.735, 6.003], [0.0, 5.714, 6.003], [2.001, 7.021, 6.003], [-4.004, 4.398, 7.959], [-0.014, 4.387, 7.975], [-3.999, 10.114, 7.977], [-8.006, 15.8, 7.944], [-8.007, 10.11, 7.991], [-6.004, 8.562, 8.034], [-2.001, 8.561, 8.037], [-5.999, 14.26, 8.037], [-2.015, 2.834, 8.045], [-10.013, 14.262, 8.042], [-3.996, 5.714, 9.923], [-3.991, 11.428, 9.951], [-0.023, 5.688, 9.956], [-8.017, 17.092, 9.916], [-8.02, 11.383, 10.007], [-5.992, 7.028, 10.065], [-2.01, 7.025, 10.069], [1.991, 6.963, 10.031], [-6.011, 12.695, 10.045], [-10.022, 12.693, 10.047], [-3.92, 4.267, 11.775], [-0.023, 4.28, 11.866], [-4.008, 10.143, 11.928], [-8.053, 10.134, 12.017], [-8.015, 15.781, 11.868], [-6.042, 8.602, 12.109], [-6.016, 14.236, 12.067], [-1.981, 8.555, 12.146], [-1.968, 2.644, 12.17], [-10.003, 14.189, 12.092], [-12.074, 11.61, 13.66], [-3.767, 5.602, 13.913], [-0.042, 5.467, 13.872], [-4.205, 11.605, 13.826], [-8.32, 11.283, 14.157], [-6.038, 7.212, 14.432], [-1.627, 7.361, 14.574], [-6.11, 13.2, 14.593], [1.655, 7.294, 14.632], [-9.297, 14.03, 14.673], [-2.235, 10.12, 14.908], [-1.81, 4.46, 15.464], [-7.862, 8.875, 15.271], [-3.916, 8.3, 15.456], [-10.554, 10.141, 15.204], [-5.622, 10.271, 15.521], [0.244, 1.821, 15.526], [1.481, 4.526, 15.903], [0.083, 7.976, 16.528], [-8.479, 12.37, 16.456], [-5.367, 5.764, 16.834], [-10.835, 11.679, 17.547], [-2.136, 6.975, 17.522], [-5.382, 14.182, 17.32], [-3.662, 10.606, 17.726], [-0.347, 3.315, 17.561], [2.169, 6.463, 17.496], [-8.27, 14.947, 17.237], [-3.405, 4.41, 17.789], [-6.452, 11.555, 17.812], [-4.981, 8.074, 17.778], [-8.705, 10.573, 18.603], [1.841, 2.467, 18.687], [-0.131, 5.693, 18.559], [-1.706, 9.205, 18.74], [-7.396, 7.33, 18.465], [-6.891, 13.608, 19.417], [3.539, 5.1, 19.486], [-2.1, 2.821, 19.473], [-3.706, 6.426, 19.618], [-5.33, 10.009, 19.653], [-8.645, 8.723, 20.546], [-10.209, 11.796, 20.568], [0.172, 3.721, 20.51], [-1.344, 7.229, 20.612], [-2.976, 10.78, 20.616], [-8.849, 14.329, 20.933], [1.463, 6.29, 20.596], [-4.101, 4.111, 20.748], [-5.822, 7.688, 20.627], [-7.332, 11.335, 20.761], [-6.698, 15.43, 21.958], [-0.264, 1.426, 21.66], [-1.852, 4.981, 21.71], [-3.462, 8.492, 21.654], [-4.948, 12.107, 21.601], [-8.683, 12.265, 22.91], [1.588, 4.209, 22.657], [0.384, 7.853, 22.649], [-5.634, 5.253, 22.743], [-7.025, 9.028, 22.642]]}, "structure_relaxed_in_r2scan": {"lattice_angstrom": [[4.002, 5.714, 0.0], [-12.006, 11.427, 0.0], [0.381, -5.837, 41.117]], "species": ["Au", "Au", "Au", "Au", "Au", "Au", "Au", "Au", "Au", "Au", "Ga", "Ga", "Ga", "Ga", "Ga", "Ga", "Ga", "Ga", "Ga", "Ga", "Au", "Au", "Au", "Au", "Au", "Au", "Au", "Au", "Au", "Au", "In", "In", "In", "In", "In", "P", "P", "P", "P", "P", "P", "P", "P", "P", "P", "Ga", "Ga", "Ga", "Ga", "Ga", "In", "In", "In", "In", "In", "P", "P", "P", "P", "P", "Ga", "P", "Ga", "P", "Ga", "P", "Ga", "P", "Ga", "P", "P", "In", "P", "In", "P", "In", "P", "In", "P", "In", "Ga", "P", "Ga", "P", "Ga", "P", "Ga", "P", "Ga", "P", "P", "In", "P", "In", "P", "In", "P", "In", "P", "In", "Ga", "P", "Ga", "P", "Ga", "P", "Ga", "P", "Ga", "P", "P", "In", "P", "In", "P", "In", "P", "In", "P", "In", "Ga", "P", "Ga", "P", "Ga", "P", "Ga", "P", "Ga", "P", "P", "P", "P", "P", "P", "In", "In", "In", "In", "In", "Ga", "Ga", "Ga", "Ga", "Ga", "P", "P", "P", "P", "P", "P", "P", "P", "P", "P", "In", "In", "In", "In", "In", "Au", "In", "Ga", "Ga", "Au", "Au", "Au", "Au", "Au", "Au", "Au", "Au", "Ga", "Ga", "Ga", "Au", "Ga", "Ga", "Ga", "Ga", "Ga", "Au", "Au", "Au", "Au", "Au", "Au", "Au", "Au", "Au", "Au", "Ga", "Ga", "Ga", "Ga", "Ga", "Ga", "Ga", "Ga", "Ga", "Ga", "Au", "Au", "Au", "Au", "Au", "Au", "Au", "Au", "Au", "Au", "Ga", "Ga", "Ga", "Ga", "Ga", "Ga", "Ga", "Ga", "Ga", "Ga"], "cartesian_positions_angstrom": [[-6.462, 7.188, -17.621], [-9.704, 14.105, -17.53], [-1.097, 9.433, -17.475], [-8.092, 10.159, -16.837], [0.767, 5.88, -17.062], [-5.432, 13.499, -17.567], [-2.03, 6.67, -17.394], [-10.808, 11.379, -17.392], [-0.746, 3.386, -17.221], [-3.888, 10.278, -17.19], [-4.428, 6.029, -16.461], [-7.738, 12.681, -16.511], [-0.302, 7.968, -15.575], [0.62, 1.855, -15.594], [-3.808, 13.418, -15.481], [2.147, 4.902, -15.108], [-5.844, 10.16, -15.326], [-10.215, 10.38, -15.036], [-1.87, 4.744, -15.129], [-2.613, 9.965, -14.922], [-1.895, 2.139, -14.807], [-5.448, 7.743, -14.635], [-9.123, 13.936, -14.631], [-6.193, 13.584, -14.611], [-2.555, 7.396, -14.48], [-7.952, 11.423, -14.029], [-4.328, 5.23, -14.03], [0.045, 6.009, -13.826], [-7.99, 17.473, -13.666], [-4.313, 11.627, -13.718], [-1.969, 2.75, -12.122], [-6.006, 8.567, -12.085], [-9.998, 14.31, -12.078], [-2.077, 8.476, -12.016], [-5.987, 14.321, -12.01], [-0.013, 4.429, -12.029], [-7.984, 10.146, -12.008], [-7.984, 15.897, -11.864], [-4.026, 4.225, -11.891], [-4.019, 10.127, -11.876], [-9.991, 12.746, -10.055], [-5.998, 6.996, -10.066], [2.005, 7.007, -10.031], [-2.045, 6.925, -10.023], [-6.001, 12.738, -10.028], [-7.991, 11.418, -10.01], [0.002, 5.681, -9.998], [-4.042, 5.624, -9.986], [-7.995, 17.158, -9.9], [-4.004, 11.431, -9.935], [-6.002, 8.551, -8.044], [-2.019, 8.53, -8.041], [-2.013, 2.851, -8.027], [-9.995, 14.277, -8.027], [-5.991, 14.283, -8.016], [-7.994, 10.124, -8.005], [0.003, 4.394, -7.997], [-7.992, 15.827, -7.955], [-4.027, 4.376, -7.973], [-4.002, 10.108, -7.974], [-8.004, 11.427, -6.003], [-6.003, 12.735, -6.003], [-4.002, 5.714, -6.003], [-2.001, 7.021, -6.003], [-4.002, 11.427, -6.003], [-6.003, 7.021, -6.003], [4.002, 5.714, -6.003], [-10.005, 12.735, -6.003], [0.0, 5.714, -6.003], [2.001, 7.021, -6.003], [-8.004, 10.119, -4.002], [-6.003, 14.284, -4.002], [-4.002, 4.406, -4.002], [-2.001, 8.57, -4.002], [-4.002, 10.119, -4.002], [-6.003, 8.57, -4.002], [-8.004, 15.833, -4.002], [2.001, 2.857, -4.002], [0.0, 4.406, -4.002], [-2.001, 2.857, -4.002], [-8.004, 11.427, -2.001], [-6.003, 12.735, -2.001], [-4.002, 5.714, -2.001], [-2.001, 7.021, -2.001], [-4.002, 11.427, -2.001], [-6.003, 7.021, -2.001], [4.002, 5.714, -2.001], [-10.005, 12.735, -2.001], [0.0, 5.714, -2.001], [2.001, 7.021, -2.001], [-8.004, 10.119, 0.0], [-6.003, 14.284, 0.0], [-4.002, 4.406, 0.0], [-2.001, 8.57, 0.0], [-4.002, 10.119, 0.0], [-6.003, 8.57, 0.0], [-8.004, 15.833, 0.0], [2.001, 2.857, 0.0], [0.0, 4.406, 0.0], [-2.001, 2.857, 0.0], [-8.004, 11.427, 2.001], [-6.003, 12.735, 2.001], [-4.002, 5.714, 2.001], [-2.001, 7.021, 2.001], [-4.002, 11.427, 2.001], [-6.003, 7.021, 2.001], [4.002, 5.714, 2.001], [-10.005, 12.735, 2.001], [0.0, 5.714, 2.001], [2.001, 7.021, 2.001], [-8.004, 10.119, 4.002], [-6.003, 14.284, 4.002], [-4.002, 4.406, 4.002], [-2.001, 8.57, 4.002], [-4.002, 10.119, 4.002], [-6.003, 8.57, 4.002], [-8.004, 15.833, 4.002], [2.001, 2.857, 4.002], [0.0, 4.406, 4.002], [-2.001, 2.857, 4.002], [-8.004, 11.427, 6.003], [-6.003, 12.735, 6.003], [-4.002, 5.714, 6.003], [-2.001, 7.021, 6.003], [-4.002, 11.427, 6.003], [-6.003, 7.021, 6.003], [4.002, 5.714, 6.003], [-10.005, 12.735, 6.003], [0.0, 5.714, 6.003], [2.001, 7.021, 6.003], [-3.998, 4.394, 7.962], [-0.008, 4.385, 7.978], [-3.995, 10.109, 7.978], [-8.0, 15.802, 7.958], [-8.005, 10.104, 7.99], [-6.001, 8.558, 8.029], [-1.997, 8.557, 8.03], [-5.999, 14.258, 8.031], [-2.008, 2.831, 8.039], [-10.008, 14.262, 8.037], [-3.98, 5.711, 9.924], [-3.98, 11.432, 9.939], [-0.012, 5.685, 9.956], [-8.004, 17.096, 9.926], [-8.01, 11.38, 9.994], [-5.98, 7.023, 10.057], [-2.001, 7.024, 10.058], [2.001, 6.962, 10.028], [-6.007, 12.693, 10.035], [-10.005, 12.694, 10.042], [-3.927, 4.273, 11.782], [-0.004, 4.286, 11.88], [-4.004, 10.159, 11.929], [-8.043, 10.133, 12.006], [-7.994, 15.79, 11.882], [-6.03, 8.606, 12.086], [-6.001, 14.231, 12.06], [-1.983, 8.55, 12.136], [-1.965, 2.662, 12.156], [-9.976, 14.201, 12.088], [-12.11, 11.598, 13.694], [-3.761, 5.606, 13.924], [0.006, 5.46, 13.886], [-4.213, 11.601, 13.825], [-8.292, 11.266, 14.143], [-6.045, 7.221, 14.429], [-1.603, 7.342, 14.554], [-6.122, 13.184, 14.57], [1.67, 7.302, 14.619], [-9.392, 13.973, 14.704], [-2.224, 10.116, 14.856], [-1.777, 4.454, 15.455], [-7.86, 8.906, 15.261], [-3.872, 8.264, 15.45], [-10.568, 10.136, 15.226], [-5.569, 10.218, 15.543], [0.157, 1.87, 15.57], [1.526, 4.558, 15.921], [0.079, 7.996, 16.5], [-8.47, 12.309, 16.446], [-5.448, 5.763, 16.824], [-10.835, 11.66, 17.499], [-2.114, 6.966, 17.491], [-5.373, 14.119, 17.297], [-3.702, 10.598, 17.765], [-0.347, 3.427, 17.596], [2.194, 6.564, 17.486], [-8.253, 14.875, 17.231], [-3.425, 4.438, 17.741], [-6.461, 11.511, 17.811], [-4.971, 8.062, 17.771], [-8.72, 10.513, 18.622], [1.809, 2.46, 18.674], [-0.058, 5.776, 18.6], [-1.68, 9.215, 18.687], [-7.376, 7.31, 18.526], [-6.879, 13.574, 19.444], [3.542, 5.174, 19.449], [-2.09, 2.894, 19.502], [-3.678, 6.414, 19.589], [-5.335, 9.968, 19.678], [-8.626, 8.613, 20.572], [-10.189, 11.847, 20.544], [0.176, 3.763, 20.545], [-1.354, 7.214, 20.593], [-2.964, 10.742, 20.664], [-8.883, 14.426, 20.889], [1.485, 6.353, 20.662], [-4.141, 4.13, 20.755], [-5.803, 7.634, 20.647], [-7.337, 11.267, 20.78], [-6.709, 15.466, 21.942], [-0.217, 1.476, 21.703], [-1.908, 4.965, 21.753], [-3.468, 8.45, 21.658], [-4.977, 12.007, 21.676], [-8.761, 12.303, 22.844], [1.582, 4.318, 22.683], [0.292, 7.88, 22.658], [-5.679, 5.267, 22.838], [-7.047, 9.07, 22.656]]}}, {"contact_face": "(100)", "contact_strains_percent": [6.1, -5.9], "area_angstrom2": 91.5, "formula": "Au39Ga58In29P52", "electron_barrier_eV": 1.1, "hole_barrier_eV": 0.63, "interface_energy_J_per_m2": 0.43, "k_mesh": [4, 2, 1], "largest_force_eV_per_angstrom": 0.064, "relaxation_settled": true, "thickest_mixed_layer_angstrom": 0.0, "contact_atoms": 73, "contact_atoms_over_3.6_angstrom_from_the_semiconductors": 50, "structure_from_the_learned_potential": {"lattice_angstrom": [[4.002, 5.714, 0.0], [-12.006, 5.714, 0.0], [-2.661, 0.495, 41.252]], "species": ["Au", "Au", "Au", "Au", "Au", "Au", "Au", "Au", "Ga", "Ga", "Ga", "Ga", "Au", "Ga", "Ga", "Au", "Au", "Au", "Au", "Au", "Au", "Ga", "Ga", "In", "In", "In", "In", "P", "P", "P", "P", "P", "P", "P", "P", "Ga", "Ga", "Ga", "Ga", "In", "In", "In", "In", "P", "P", "P", "P", "Ga", "P", "Ga", "P", "Ga", "P", "Ga", "P", "P", "In", "P", "In", "P", "In", "P", "In", "Ga", "P", "Ga", "P", "Ga", "P", "Ga", "P", "P", "In", "P", "In", "P", "In", "P", "In", "Ga", "P", "Ga", "P", "Ga", "P", "Ga", "P", "P", "In", "P", "In", "P", "In", "P", "In", "Ga", "P", "Ga", "P", "Ga", "P", "Ga", "P", "P", "P", "P", "P", "In", "In", "In", "In", "Ga", "Ga", "Ga", "Ga", "P", "P", "P", "P", "P", "P", "P", "In", "P", "In", "In", "In", "In", "Ga", "Ga", "Au", "Au", "Au", "Au", "Au", "Au", "Au", "Au", "Ga", "Ga", "Ga", "Ga", "Ga", "Ga", "Ga", "Ga", "Au", "Au", "Au", "Au", "Au", "Au", "Au", "Au", "Ga", "Ga", "Ga", "Ga", "Ga", "Ga", "Ga", "Ga", "Au", "Au", "Au", "Au", "Au", "Au", "Au", "Au", "Ga", "Ga", "Ga", "Ga", "Ga", "Ga", "Ga", "Ga"], "cartesian_positions_angstrom": [[-0.162, 4.07, -17.483], [-5.256, 8.045, -17.286], [1.799, 6.508, -17.256], [-9.205, 9.164, -17.332], [-7.402, 4.928, -17.118], [-2.365, 7.845, -17.2], [-4.22, 5.191, -16.647], [-11.369, 5.84, -16.785], [-0.53, 6.308, -16.199], [-7.481, 7.428, -16.003], [-5.591, 10.099, -15.451], [-6.045, 3.961, -15.128], [-1.978, 4.291, -15.136], [-0.286, 2.39, -15.463], [2.453, 4.763, -15.079], [-9.834, 7.903, -14.814], [-5.302, 7.599, -14.533], [1.53, 7.131, -14.45], [-2.25, 7.244, -14.374], [-7.852, 5.798, -14.03], [-11.447, 5.775, -13.904], [-4.071, 5.464, -13.843], [-0.354, 5.733, -13.495], [-9.949, 8.515, -12.202], [-2.085, 2.713, -12.137], [-5.919, 8.558, -12.11], [-2.077, 8.53, -12.008], [-7.939, 10.112, -12.016], [-7.97, 4.495, -11.999], [-4.034, 4.312, -11.811], [-0.051, 4.234, -11.775], [-9.995, 7.042, -10.097], [-2.007, 1.238, -10.047], [-5.978, 7.049, -10.049], [-2.002, 6.977, -9.994], [-7.976, 11.396, -10.015], [-7.984, 5.745, -10.006], [-4.017, 5.711, -9.919], [-0.005, 5.661, -9.889], [-2.007, 2.816, -8.047], [-9.986, 8.55, -8.046], [-5.99, 8.577, -8.023], [-2.015, 8.571, -8.013], [-8.0, 4.432, -8.007], [-7.993, 10.122, -7.998], [-4.0, 4.382, -7.964], [-0.002, 4.358, -7.935], [-8.004, 5.714, -6.003], [-6.003, 7.021, -6.003], [-4.002, 5.714, -6.003], [-2.001, 7.021, -6.003], [4.002, 5.714, -6.003], [-10.005, 7.021, -6.003], [0.0, 5.714, -6.003], [-2.001, 1.308, -6.003], [-8.004, 4.406, -4.002], [-6.003, 8.57, -4.002], [-4.002, 4.406, -4.002], [-6.003, 2.857, -4.002], [-8.004, 10.119, -4.002], [2.001, 2.857, -4.002], [0.0, 4.406, -4.002], [-2.001, 2.857, -4.002], [-8.004, 5.714, -2.001], [-6.003, 7.021, -2.001], [-4.002, 5.714, -2.001], [-2.001, 7.021, -2.001], [4.002, 5.714, -2.001], [-10.005, 7.021, -2.001], [0.0, 5.714, -2.001], [-2.001, 1.308, -2.001], [-8.004, 4.406, 0.0], [-6.003, 8.57, 0.0], [-4.002, 4.406, 0.0], [-6.003, 2.857, 0.0], [-8.004, 10.119, 0.0], [2.001, 2.857, 0.0], [0.0, 4.406, 0.0], [-2.001, 2.857, 0.0], [-8.004, 5.714, 2.001], [-6.003, 7.021, 2.001], [-4.002, 5.714, 2.001], [-2.001, 7.021, 2.001], [4.002, 5.714, 2.001], [-10.005, 7.021, 2.001], [0.0, 5.714, 2.001], [-2.001, 1.308, 2.001], [-8.004, 4.406, 4.002], [-6.003, 8.57, 4.002], [-4.002, 4.406, 4.002], [-6.003, 2.857, 4.002], [-8.004, 10.119, 4.002], [2.001, 2.857, 4.002], [0.0, 4.406, 4.002], [-2.001, 2.857, 4.002], [-8.004, 5.714, 6.003], [-6.003, 7.021, 6.003], [-4.002, 5.714, 6.003], [-2.001, 7.021, 6.003], [4.002, 5.714, 6.003], [-10.005, 7.021, 6.003], [0.0, 5.714, 6.003], [-2.001, 1.308, 6.003], [-8.02, 10.081, 7.933], [-8.013, 4.379, 7.956], [0.002, 4.407, 7.974], [-3.998, 4.402, 8.003], [-2.001, 2.851, 8.031], [-10.026, 8.54, 8.048], [-6.008, 8.54, 8.046], [-1.996, 8.552, 8.048], [-8.038, 11.378, 9.888], [-8.036, 5.686, 9.92], [0.01, 5.751, 9.922], [-3.983, 5.677, 10.029], [-6.012, 6.944, 10.029], [-10.054, 6.969, 10.061], [-1.984, 1.324, 10.071], [-1.996, 7.031, 10.09], [-8.014, 9.857, 11.694], [-8.059, 4.263, 11.804], [0.027, 4.398, 11.857], [-5.995, 8.331, 12.158], [-4.008, 4.473, 12.074], [-2.035, 2.896, 12.13], [-10.059, 8.412, 12.204], [-1.957, 8.551, 12.173], [3.842, 5.601, 13.69], [-8.244, 5.434, 13.816], [-0.01, 5.868, 13.687], [-6.518, 7.06, 14.52], [-4.161, 5.496, 14.287], [-10.107, 7.014, 14.622], [-2.078, 1.596, 14.529], [-1.742, 7.49, 14.666], [-4.316, 8.714, 14.795], [0.011, 3.468, 14.921], [-8.401, 9.113, 15.352], [-3.778, 3.168, 15.663], [-6.137, 10.165, 15.836], [-1.784, 5.134, 15.704], [-7.883, 6.99, 16.747], [1.784, 5.056, 15.947], [-4.911, 5.843, 16.664], [-2.794, 8.608, 16.806], [0.33, 1.857, 16.878], [-0.975, 6.895, 17.728], [-9.922, 5.94, 17.928], [-2.844, 4.356, 17.919], [-7.466, 9.173, 18.232], [-6.914, 5.102, 18.152], [0.281, 4.32, 18.01], [-4.93, 7.958, 18.13], [-2.082, 1.345, 17.587], [-5.044, 3.491, 18.981], [-9.859, 8.444, 18.855], [-3.052, 6.609, 19.319], [-8.345, 11.392, 19.032], [-8.845, 4.448, 19.805], [-1.491, 3.052, 19.669], [-6.567, 7.116, 19.994], [0.516, 6.155, 19.9], [-1.337, 7.671, 21.138], [-10.455, 6.18, 21.027], [-3.485, 4.47, 20.877], [-8.524, 8.448, 21.072], [-6.471, 4.68, 21.056], [0.687, 3.507, 20.992], [-4.286, 7.961, 21.21], [2.708, 6.664, 21.187], [-3.036, 2.319, 22.496], [-8.164, 6.238, 22.409], [-1.142, 5.18, 21.927], [-6.338, 9.451, 22.031], [-2.538, 9.024, 23.36], [0.222, 1.453, 23.203], [-4.894, 5.919, 22.796], [2.416, 4.472, 22.725]]}, "structure_relaxed_in_r2scan": {"lattice_angstrom": [[4.002, 5.714, 0.0], [-12.006, 5.714, 0.0], [-2.696, 0.508, 41.29]], "species": ["Au", "Au", "Au", "Au", "Au", "Au", "Au", "Au", "Ga", "Ga", "Ga", "Ga", "Au", "Ga", "Ga", "Au", "Au", "Au", "Au", "Au", "Au", "Ga", "Ga", "In", "In", "In", "In", "P", "P", "P", "P", "P", "P", "P", "P", "Ga", "Ga", "Ga", "Ga", "In", "In", "In", "In", "P", "P", "P", "P", "Ga", "P", "Ga", "P", "Ga", "P", "Ga", "P", "P", "In", "P", "In", "P", "In", "P", "In", "Ga", "P", "Ga", "P", "Ga", "P", "Ga", "P", "P", "In", "P", "In", "P", "In", "P", "In", "Ga", "P", "Ga", "P", "Ga", "P", "Ga", "P", "P", "In", "P", "In", "P", "In", "P", "In", "Ga", "P", "Ga", "P", "Ga", "P", "Ga", "P", "P", "P", "P", "P", "In", "In", "In", "In", "Ga", "Ga", "Ga", "Ga", "P", "P", "P", "P", "P", "P", "P", "In", "P", "In", "In", "In", "In", "Ga", "Ga", "Au", "Au", "Au", "Au", "Au", "Au", "Au", "Au", "Ga", "Ga", "Ga", "Ga", "Ga", "Ga", "Ga", "Ga", "Au", "Au", "Au", "Au", "Au", "Au", "Au", "Au", "Ga", "Ga", "Ga", "Ga", "Ga", "Ga", "Ga", "Ga", "Au", "Au", "Au", "Au", "Au", "Au", "Au", "Au", "Ga", "Ga", "Ga", "Ga", "Ga", "Ga", "Ga", "Ga"], "cartesian_positions_angstrom": [[-0.175, 4.068, -17.467], [-5.236, 8.012, -17.269], [1.836, 6.488, -17.241], [-9.207, 9.073, -17.359], [-7.373, 4.949, -17.056], [-2.36, 7.871, -17.192], [-4.162, 5.171, -16.65], [-11.327, 5.852, -16.786], [-0.516, 6.347, -16.199], [-7.475, 7.424, -15.983], [-5.592, 10.12, -15.419], [-6.017, 3.944, -15.091], [-1.938, 4.277, -15.099], [-0.248, 2.373, -15.439], [2.477, 4.757, -15.122], [-9.784, 7.896, -14.808], [-5.302, 7.59, -14.529], [1.527, 7.144, -14.466], [-2.293, 7.216, -14.392], [-7.817, 5.767, -14.029], [-11.499, 5.86, -13.894], [-4.076, 5.43, -13.873], [-0.337, 5.756, -13.508], [-9.984, 8.53, -12.192], [-2.109, 2.736, -12.137], [-5.956, 8.552, -12.095], [-2.101, 8.499, -12.01], [-7.956, 10.133, -12.046], [-7.988, 4.468, -11.994], [-4.076, 4.312, -11.827], [-0.074, 4.261, -11.778], [-9.999, 7.044, -10.093], [-2.016, 1.246, -10.052], [-5.997, 7.039, -10.039], [-2.016, 6.972, -9.985], [-7.983, 11.403, -10.027], [-7.998, 5.731, -10.006], [-4.027, 5.704, -9.924], [-0.012, 5.668, -9.885], [-2.012, 2.816, -8.047], [-9.99, 8.551, -8.042], [-6.0, 8.576, -8.02], [-2.022, 8.569, -8.013], [-8.007, 4.427, -8.006], [-7.998, 10.127, -8.008], [-4.007, 4.381, -7.967], [-0.005, 4.36, -7.937], [-8.004, 5.714, -6.003], [-6.003, 7.021, -6.003], [-4.002, 5.714, -6.003], [-2.001, 7.021, -6.003], [4.002, 5.714, -6.003], [-10.005, 7.021, -6.003], [0.0, 5.714, -6.003], [-2.001, 1.308, -6.003], [-8.004, 4.406, -4.002], [-6.003, 8.57, -4.002], [-4.002, 4.406, -4.002], [-6.003, 2.857, -4.002], [-8.004, 10.119, -4.002], [2.001, 2.857, -4.002], [0.0, 4.406, -4.002], [-2.001, 2.857, -4.002], [-8.004, 5.714, -2.001], [-6.003, 7.021, -2.001], [-4.002, 5.714, -2.001], [-2.001, 7.021, -2.001], [4.002, 5.714, -2.001], [-10.005, 7.021, -2.001], [0.0, 5.714, -2.001], [-2.001, 1.308, -2.001], [-8.004, 4.406, 0.0], [-6.003, 8.57, 0.0], [-4.002, 4.406, 0.0], [-6.003, 2.857, 0.0], [-8.004, 10.119, 0.0], [2.001, 2.857, 0.0], [0.0, 4.406, 0.0], [-2.001, 2.857, 0.0], [-8.004, 5.714, 2.001], [-6.003, 7.021, 2.001], [-4.002, 5.714, 2.001], [-2.001, 7.021, 2.001], [4.002, 5.714, 2.001], [-10.005, 7.021, 2.001], [0.0, 5.714, 2.001], [-2.001, 1.308, 2.001], [-8.004, 4.406, 4.002], [-6.003, 8.57, 4.002], [-4.002, 4.406, 4.002], [-6.003, 2.857, 4.002], [-8.004, 10.119, 4.002], [2.001, 2.857, 4.002], [0.0, 4.406, 4.002], [-2.001, 2.857, 4.002], [-8.004, 5.714, 6.003], [-6.003, 7.021, 6.003], [-4.002, 5.714, 6.003], [-2.001, 7.021, 6.003], [4.002, 5.714, 6.003], [-10.005, 7.021, 6.003], [0.0, 5.714, 6.003], [-2.001, 1.308, 6.003], [-8.014, 10.073, 7.934], [-8.008, 4.377, 7.959], [0.002, 4.4, 7.968], [-3.996, 4.4, 8.004], [-2.002, 2.848, 8.026], [-10.024, 8.538, 8.043], [-6.001, 8.536, 8.043], [-1.992, 8.551, 8.044], [-8.031, 11.368, 9.889], [-8.023, 5.689, 9.919], [0.01, 5.743, 9.909], [-3.981, 5.673, 10.021], [-6.0, 6.954, 10.034], [-10.047, 6.96, 10.045], [-1.983, 1.313, 10.059], [-1.997, 7.027, 10.082], [-8.02, 9.865, 11.71], [-8.036, 4.286, 11.822], [0.034, 4.391, 11.854], [-5.978, 8.348, 12.17], [-4.006, 4.468, 12.069], [-2.03, 2.895, 12.099], [-10.048, 8.391, 12.187], [-1.95, 8.535, 12.177], [3.79, 5.633, 13.696], [-8.322, 5.401, 13.848], [-0.032, 5.854, 13.678], [-6.553, 7.044, 14.509], [-4.043, 5.626, 14.202], [-10.138, 7.042, 14.604], [-2.138, 1.639, 14.53], [-1.708, 7.51, 14.691], [-4.338, 8.636, 14.827], [-0.026, 3.476, 14.94], [-8.399, 9.116, 15.348], [-3.825, 3.293, 15.602], [-6.126, 10.149, 15.84], [-1.744, 5.175, 15.788], [-7.928, 6.931, 16.715], [1.771, 5.05, 15.929], [-5.005, 5.908, 16.533], [-2.729, 8.645, 16.815], [0.353, 1.851, 16.843], [-0.968, 6.848, 17.772], [-9.939, 5.913, 17.908], [-2.935, 4.376, 17.907], [-7.469, 9.094, 18.183], [-6.861, 5.12, 18.179], [0.333, 4.27, 18.04], [-4.858, 7.938, 18.126], [-2.045, 1.321, 17.58], [-5.057, 3.435, 19.039], [-9.857, 8.346, 18.919], [-3.04, 6.581, 19.436], [-8.304, 11.324, 19.031], [-8.821, 4.463, 19.783], [-1.478, 3.044, 19.596], [-6.54, 7.169, 20.001], [0.47, 6.136, 19.911], [-1.352, 7.683, 21.223], [-10.424, 6.226, 20.979], [-3.423, 4.39, 20.902], [-8.488, 8.533, 21.099], [-6.431, 4.743, 21.066], [0.674, 3.506, 21.03], [-4.29, 8.043, 21.258], [2.688, 6.648, 21.131], [-3.025, 2.284, 22.515], [-8.168, 6.279, 22.45], [-1.144, 5.176, 21.983], [-6.315, 9.543, 22.082], [-2.556, 9.058, 23.38], [0.228, 1.392, 23.153], [-4.884, 5.97, 22.817], [2.384, 4.476, 22.789]]}}], "run_times": ["structure search with the learned potential PET-MAD, 5 runs (178 to 244 atoms): 903 to 1,318 s each on 16 vCPUs (AMD EPYC).", "r²SCAN relaxation in our DFT code, 3 runs (208 to 244 atoms): 249 to 513 s each on 60 vCPUs (Intel Xeon).", "r²SCAN single point in our DFT code (208 atoms): 351 s on 60 vCPUs (AMD EPYC).", "r²SCAN single point in our DFT code, 3 runs (178 to 244 atoms): 90 to 227 s each on 60 vCPUs (AMD EPYC, Intel Xeon).", "r²SCAN relaxation in our DFT code (178 atoms): 223 s on 16 vCPUs (AMD EPYC)."]}